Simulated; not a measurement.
{"formula": "SrCaMg2Au4", "space_group": "R-3m", "property": "optical response and colour of a metal", "method": {"name": "r²SCAN", "program": "dft", "known_error": "In our tests on 21 metals, its reflectance near 633 nm missed the measured one by 4 percentage points in the median, but by 19 to 28 in copper, TiN and AuAl₂, and in an earlier test by 38 in VN."}, "notes": ["The spectrum is that of independent particles, without local fields or spin–orbit coupling. The free electrons' damping isn't calculated, but taken as 0.1 eV. The transitions between bands are smeared by 0.1 eV, and their lifetimes, which would smooth peaks and dips, are left out.", "A reflectance is a flat surface's at normal incidence, and the colour is that of its mirror reflection in daylight. They and ε are means over polarisations. The film is free-standing and has that mean ε, and the sunlight is AM1.5G. The sphere is far smaller than the wavelength, and a value for a range is a mean over photon energy. The dip is the lowest clear local minimum from 390 to 750 nm, and its place is only rough.", "r²SCAN puts the filled d bands of Au too high, so any transitions from them begin too low, in a true metal by some tenths of an eV.", "The lowest plasmon is taken as the first energy at which ε₁ rises through zero with an ε₂ under 2, or under 5 if that zero is sharp. The strongest peak of energy loss can lie far higher. Over 8 eV ε₁ often grazes zero, so the plasmon can be many eV wide, and another zero could have counted. Its energy hasn't been tested against measurement."], "values": {"unscreened_plasma_energy_of_free_electrons_eV": 5.67, "least_unscreened_plasma_energy_over_polarisations_eV": 3.87, "polarisation_of_plasmon_and_onset": "across c", "lowest_plasmon_eV": 8.12, "interband_onset_eV": null, "reflectance_percent": {"450 nm": 62, "550 nm": 63, "633 nm": 64, "650 nm": 67}, "permittivity_at_633_nm": {"ε1": -7.8, "ε2": 9.9}, "dip_in_reflectance": {"wavelength_nm": 610, "reflectance_percent": 59}, "interband_ε2": {"0.5 eV": 48, "0.75 eV": 31, "1 eV": 16, "1.25 eV": 15, "1.5 eV": 11, "2 eV": 9.8, "3 eV": 3.9, "5 eV": 4.3}, "plasmonic_quality_−ε1/ε2_at_633_nm": 0.79, "colour_CIELAB": {"L*": 83, "a*": -2, "b*": 1, "C*": 3}, "sunlight_absorbed_by_an_opaque_piece_percent": 31, "daylight_through_a_10_nm_film_percent": 38, "width_of_hyperbolic_range_eV": 0.0, "absorption_of_a_small_sphere_in_water_um2_per_um3": {"400 to 700 nm": 33, "700 to 1350 nm": 5.6}, "mean_interband_ε2_from_800_to_2500_nm": 22}, "structure": {"cell": {"a": 4.66, "c": 30.007}, "sites": [["Sr", "3a", 0, 0, 0], ["Ca", "3b", 0, 0, 0.5], ["Mg", "6c", 0, 0, 0.2451], ["Au", "6c", 0, 0, 0.1085], ["Au", "6c", 0, 0, 0.3993]], "relaxed_in": "r²SCAN", "starting_structure": "a calculated one from the Alexandria database"}, "ground_state": {"method": "r²SCAN", "program": "dft", "energy_above_hull_meV_per_atom": 29, "magnetic_order": "none"}, "notes_on_the_results": {"notes": ["The free electrons' plasma energy is 5.67 eV (6.4 across c and 3.9 along c). The plasmon is given for light polarised across c, where the crystal conducts best. That polarisation's ε₁ first rises through zero at 3.85 eV, but with an ε₂ of 3.3 that is too damped to count as a plasmon. With such a loss a zero counts only if its width is under a fifth of its energy, and this one's width is 1.02 eV. The lowest zero that is sharp, or has little loss, is the plasmon at 8.12 eV.", "Up to 8 eV, the mean ε₂ of the transitions between bands has a local peak of 5.1 at 4.2 eV. For light polarised across c, the ε₂ of the transitions between bands is already over 1 at 0.3 eV, the lowest energy that is looked at, so no onset is given. A clear window, in which it stays under 1 just above the plasmon, is looked for only where the plasmon lies under 5 eV.", "At 633 nm, by axis, ε is −9.8 + 8.8i across c and −3.9 + 12i along c. Depending on the polarisation, it reflects 69% across c and 53% along c, a contrast of 16 points.", "Between 0.5 and 5 eV, a small sphere of it in water absorbs with its most prominent peak at 3.35 eV, where its cross-section for each volume is 81 μm² per μm³ and ε is −2.6 + 3.3i for the polarisation that absorbs most. The sphere's plasmon needs ε₁ near −3.5 and a small ε₂.", "From 4.46 eV to 5.37 eV, ε₁ is negative for one polarisation and positive for another, and that is the widest of several such stretches. But to count as hyperbolic it has to be larger in size than ε₂ in both, and no such range is 0.05 eV wide. Within that stretch it comes nearest at 4.79 eV, where ε is −0.87 + 4.2i across c and 0.87 + 4.2i along c."]}, "run_times": {"this_property": ["r²SCAN single point with independent-particle optics (8 atoms, 392 k-points, 123 bands, k·p interpolation between the k-points): 81 s on 4 vCPUs (AMD EPYC)."]}}